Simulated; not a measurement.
{"formula": "VI2", "space_group": "P-3m1", "property": "surface energy and band edges", "of": {"face": "(0 1 -1 3)", "termination": "I, with V at 0.73 Å beneath it as cut"}, "method": {"name": "r²SCAN+U+rVV10 (U = 1 eV on V) on a slab, with HSE06 for the band edges that are marked so", "program": "dft", "known_error": "Magnets with a gap are untested, and on ten faces of other crystals ionisation energies were on average 0.8 eV too low in r²SCAN and 0.4 eV off in HSE06, and up to 1.7 and 1.1 too low. No slab in those tests had a U."}, "notes": ["The slab was started in the crystal's magnetic order, and no other was tried at the face.", "The band edges are the crystal's own, and leave out the face's states in the gap.", "Layers, chains or molecules can stay where the learned potential left them, with forces under the limit, so the outer atoms' moves are unsure.", "The moments are sizes, for each element's outermost atoms, however deep those lie. Each is within a sphere whose radius is about 0.4 of its atom's shortest bond, so a change in that bond at the face changes the value by that alone.", "The cut breaks 3.9 V–I (2.86 Å) bonds per nm², for the two new faces together.", "With a U, the d or f electrons at a face may have several states, and no other was sought.", "The slab is bare and stoichiometric. A learned potential (PET-OMat) chose its cut and starting positions, from which r²SCAN+U+rVV10 relaxed it, with its middle held. A reconstruction may have been missed.", "The values leave out spin–orbit coupling.", "The remaining notes are on the crystal's structure and ground state.", "In our tests on five chlorides and bromides, the gap in r²SCAN with a U was up to 1.5 eV too narrow.", "r²SCAN+U+rVV10 can choose the wrong magnetic order, or give one to a crystal that really has none."], "caution": "The crystal's structure or ground state is in some doubt; see the notes after the results.", "structure": {"cell": {"a": 4.085, "c": 6.762}, "sites": [["V", "1a", 0, 0, 0], ["I", "2d", "1/3", "2/3", 0.2397]], "relaxed_in": "r²SCAN+U+rVV10 (U = 1 eV on V)", "starting_structure": "a calculated one from the Materials Project", "slab": {"atoms": 108, "thickness_A": 17.1, "surface_cell": {"a": 12.77, "b": 16.31, "gamma": 99.0}}}, "values": {"surface_energy_J_per_m2": 0.3, "ionisation_energy_eV": 5.57, "electron_affinity_eV": 2.77, "ionisation_energy_hse06_eV": 5.99, "electron_affinity_hse06_eV": 2.28, "gap_at_face_eV": 2.39, "empty_surface_states_below_conduction_bottom_eV": 0.41, "tensile_surface_stress_averaged_over_directions_N_per_m": 0.2, "outer_atoms_move_out_from_slab_middle_A": {"I": -0.01}, "moment_within_spheres_of_topmost_atoms_μB": {"V": 2.67}, "their_moment_within_spheres_in_the_crystal_μB": {"V": 2.69}}, "ground_state": {"method": "r²SCAN+U+rVV10", "program": "dft", "energy_above_hull_meV_per_atom": 0, "magnetic_order": "antiferromagnetic", "kind_of_order_is_decided_in_this_method": false}, "notes_on_the_results": {"notes": ["The remaining notes are on the crystal's structure and ground state.", "In its magnetic order, a distortion strains the crystal by up to 0.5% and shifts atoms by up to 0.02 Å, which is averaged out in the structure that is given."]}, "run_times": {"this_property": ["The learned potential PET-OMat, first guess at the structure, which DFT may not use (12 atoms): 13 s on 4 vCPUs (AMD EPYC).", "The learned potential PET-OMat, screening and relaxations of candidate slabs, 3 runs (at most 96 atoms): from 62 s (1 face) to 2.9 min (12 faces) on 16 vCPUs, summing to 5.7 min.", "r²SCAN+U+rVV10 relaxation in a fixed cell, 7 runs (spin-polarised, cell with vacuum): from 30 s (24 atoms, 8 k-points, 5 steps) to 5.8 min (72 atoms, 2 k-points, 10 steps) on 16 vCPUs (AMD EPYC), summing to 20 min.", "r²SCAN+U+rVV10 relaxation in a fixed cell (108 atoms, 4 k-points, spin-polarised, cell with vacuum, 7 steps): 8.9 min on 32 vCPUs (AMD EPYC).", "r²SCAN+U+rVV10 single point, 15 runs (spin-polarised): from 10 s (12 atoms, 40 k-points) to 11 min (108 atoms, 6 k-points, cell with vacuum) on 16 vCPUs (AMD EPYC), summing to 37 min.", "r²SCAN+U+rVV10 single point (24 atoms, 3 k-points, spin-polarised, cell with vacuum): 36 s on 4 vCPUs (AMD EPYC).", "r²SCAN+U+rVV10 single point with band energies, 4 runs (spin-polarised, cell with vacuum): from 80 s (36 atoms, 10 k-points, bands at 21 k-points) to 19 min (108 atoms, 6 k-points, bands at 14 k-points) on 16 vCPUs (AMD EPYC), summing to 50 min.", "r²SCAN+U+rVV10 single point with band energies (12 atoms, 30 k-points, bands at 1 k-point, spin-polarised): 23 s on 4 vCPUs (AMD EPYC).", "HSE06 single point with band energies (12 atoms, 30 k-points, bands at 8 k-points, spin-polarised): 2.8 min on 16 vCPUs (AMD EPYC).", "HSE06 single point, 3 runs (spin-polarised, cell with vacuum): from 99 s (24 atoms, 3 k-points) to 6.8 min (72 atoms, 1 k-point) on 16 vCPUs (AMD EPYC), summing to 13 min.", "HSE06 single point (72 atoms, 2 k-points, spin-polarised, cell with vacuum): 17 min on 32 vCPUs (Intel Xeon).", "Together these used 48 vCPU-hours.", "These runs were for 4 cuts of its faces together."]}}